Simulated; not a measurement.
{"formula": "Ba6SeS3Br2", "space_group": "C2/m", "property": "Bader charges", "method": {"name": "r²SCAN+rVV10, with Bader's analysis of the density", "program": "our DFT code", "known_error": "In our tests on over 100 crystals, our DFT code's and VASP's mean charges of an element differed by 0.01 e in the median, and by about 0.3 e at most, in perchlorates, where our DFT code's match a calculation with all the electrons."}, "notes": ["A Bader charge is not an oxidation state: in a salt it's usually smaller, and in an alloy it also counts how the atoms share the space.", "Our own script averages the atoms' charges, and gives any maximum of the density on a bond between two like atoms of a non-metal or metalloid to those atoms.", "Electrons between the atoms, as in an electride, count as an atom's unless the density has a maximum there."], "values": {"mean_charges_e": {"Ba": 1.33, "Se": -1.53, "S": -1.55, "Br": -0.91}, "mean_basin_volumes_Å3": {"Ba": 29.0, "Se": 42.9, "S": 36.6, "Br": 39.2}}, "structure": {"cell": {"a": 7.881, "b": 13.648, "c": 7.972, "beta": 109.18}, "sites": [["Ba", "4i", 0.2347, 0, 0.7305], ["Ba", "8j", 0.2475, 0.3376, 0.7297], ["Se", "2a", 0, 0, 0], ["S", "2d", 0, 0.5, 0.5], ["S", "4h", 0, 0.1683, 0.5], ["Br", "4g", 0, 0.3334, 0]], "relaxed_in": "r²SCAN+rVV10", "starting_structure": "a calculated one from the Alexandria database"}, "ground_state": {"method": "r²SCAN+rVV10", "program": "our DFT code", "energy_above_hull_meV_per_atom": 0, "magnetic_order": "none"}, "run_times": {"this_property": ["Our DFT code, r²SCAN+rVV10 single point with Bader charges (12 atoms, 240 k-points): 28 s on 16 vCPUs (Intel Xeon)."]}}